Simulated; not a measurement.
{"formula": "MnCoRh4Ga2", "space_group": "P4/mmm", "property": "Bader charges", "method": {"name": "r²SCAN, with Bader's analysis of the density", "program": "our DFT code", "known_error": "In our tests on over 100 crystals, our DFT code's and VASP's mean charges of an element differed by 0.01 e in the median, and by about 0.3 e at most, in perchlorates, where our DFT code's match a calculation with all the electrons."}, "notes": ["A Bader charge is not an oxidation state: in a salt it's usually smaller, and in an alloy it also counts how the atoms share the space.", "Our own script averages the atoms' charges, and gives any maximum of the density on a bond between two like atoms of a non-metal or metalloid to those atoms.", "Electrons between the atoms, as in an electride, count as an atom's unless the density has a maximum there.", "The remaining notes are on the crystal's structure and ground state.", "r²SCAN puts the magnetic metals Cr, Fe and Co too low in energy beside many of their compounds, so one that has been made can seem unstable, most of all where that element is among its competing phases.", "r²SCAN can give a metal moments that are too large, or that the real one lacks, and can choose the wrong order."], "values": {"mean_charges_e": {"Mn": 0.86, "Co": 0.5, "Rh": -0.63, "Ga": 0.57}, "mean_basin_volumes_Å3": {"Mn": 9.9, "Co": 10.2, "Rh": 16.3, "Ga": 11.1}}, "structure": {"cell": {"a": 4.241, "c": 5.969}, "sites": [["Mn", "1a", 0, 0, 0], ["Co", "1d", 0.5, 0.5, 0.5], ["Rh", "4i", 0, 0.5, 0.255], ["Ga", "1b", 0, 0, 0.5], ["Ga", "1c", 0.5, 0.5, 0]], "relaxed_in": "r²SCAN", "starting_structure": "a calculated one from the Open Quantum Materials Database"}, "ground_state": {"method": "r²SCAN", "program": "our DFT code", "energy_above_hull_meV_per_atom": 10, "magnetic_order": "ferromagnetic"}, "run_times": {"this_property": ["Our DFT code, r²SCAN single point with Bader charges (8 atoms, 810 k-points, spin-polarised): 28 s on 16 vCPUs (Intel Xeon)."]}}